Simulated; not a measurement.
{"formula": "Ni3Pt7", "space_group": "P-1", "property": "Bader charges", "method": {"name": "r²SCAN, with Bader's analysis of the density", "program": "our DFT code", "known_error": "In our tests on over 100 crystals, our DFT code's and VASP's mean charges of an element differed by 0.01 e in the median, and by about 0.3 e at most, in perchlorates, where our DFT code's match a calculation with all the electrons."}, "notes": ["Sites are numbered by element in the order of the structure's list, and are given only where an element's atoms differ by 0.05 e or more.", "A Bader charge is not an oxidation state: in a salt it's usually smaller, and in an alloy it also counts how the atoms share the space.", "Our own script averages the atoms' charges, and gives any maximum of the density on a bond between two like atoms of a non-metal or metalloid to those atoms.", "Electrons between the atoms, as in an electride, count as an atom's unless the density has a maximum there.", "The values leave out spin–orbit coupling.", "The remaining notes are on the crystal's structure and ground state.", "r²SCAN can give a metal moments that are too large, or that the real one lacks, and can choose the wrong order."], "structure": {"cell": {"a": 4.701, "b": 7.21, "c": 9.005, "alpha": 106.45, "beta": 101.19, "gamma": 95.75}, "sites": [["Ni", "2i", 0.0248, 0.1025, 0.2737], ["Ni", "2i", 0.0775, 0.2995, 0.8241], ["Ni", "2i", 0.1775, 0.7042, 0.925], ["Pt", "2i", 0.1155, 0.4953, 0.3634], ["Pt", "2i", 0.2189, 0.8997, 0.4685], ["Pt", "2i", 0.2609, 0.0999, 0.0146], ["Pt", "2i", 0.3231, 0.2993, 0.5751], ["Pt", "2i", 0.3511, 0.497, 0.1112], ["Pt", "2i", 0.4273, 0.7061, 0.6827], ["Pt", "2i", 0.463, 0.8944, 0.2163]], "relaxed_in": "r²SCAN", "starting_structure": "a calculated one from the Alexandria database"}, "values": {"mean_charges_e": {"Ni": 0.49, "Pt": -0.21}, "charges_of_unlike_sites_e": {"Pt1": -0.19, "Pt2": -0.17, "Pt3": -0.29, "Pt4": -0.12, "Pt5": -0.29, "Pt6": -0.17, "Pt7": -0.24}, "mean_basin_volumes_Å3": {"Ni": 10.1, "Pt": 15.9}}, "ground_state": {"method": "r²SCAN", "program": "our DFT code", "energy_above_hull_meV_per_atom": 39, "magnetic_order": "ferromagnetic"}, "notes_on_the_results": {"notes": ["The remaining notes are on the crystal's structure and ground state.", "Another structure of this formula, one from Alexandria in space group C2/m, lies 17 meV per atom below the crystal."]}, "run_times": {"this_property": ["Our DFT code, r²SCAN single point with Bader charges (20 atoms, 384 k-points, spin-polarised): 15 min on 16 vCPUs (Intel Xeon)."]}}